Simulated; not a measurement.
{"formula": "ZrCo2SiB", "space_group": "I4mm", "property": "electric field gradients and quadrupole couplings", "method": {"name": "r²SCAN", "program": "dft", "known_error": "In our tests on 74 crystals, 83 quadrupole couplings of various elements lay typically 10% from the measured ones, and within 25% four times in five, though small ones can be far off."}, "notes": ["The gradients are for atoms at rest. Vzz is the tensor's principal value of largest size. A coupling is the size of eQVzz/h, for the isotope's tabulated quadrupole moment Q (Stone, IAEA, INDC(NDS)-0833, 2021).", "The remaining notes are on the crystal's structure and ground state.", "r²SCAN puts the magnetic metals Cr, Fe and Co too low in energy beside many of their compounds, so one that has been made can seem unstable, most of all where that element is among its competing phases."], "caution": "Some of these results are doubtful; see the notes after them.", "values": {"sites": {"Zr": {"Vzz_1e21_V_per_m2": -3.62, "asymmetry": 0.0, "isotope": "91Zr", "quadrupole_coupling_size_MHz": 15.4, "highest_NQR_line_MHz": 4.63}, "Co": {"Vzz_1e21_V_per_m2": -0.84, "asymmetry": 0.92, "isotope": "59Co", "quadrupole_coupling_size_MHz": 8.55, "highest_NQR_line_MHz": 1.67}, "Si": {"Vzz_1e21_V_per_m2": 0.93, "asymmetry": 0.0}, "B": {"Vzz_1e21_V_per_m2": 0.43, "asymmetry": 0.0, "Vzz_axis": "along c (towards a neighbouring Si)", "isotope": "11B", "quadrupole_coupling_size_MHz": 0.426, "highest_NQR_line_MHz": 0.213}}}, "structure": {"cell": {"a": 3.603, "c": 9.01}, "sites": [["Zr", "2a", 0, 0, 0], ["Co", "4b", 0, 0.5, 0.2314], ["Si", "2a", 0, 0, 0.3759], ["B", "2a", 0, 0, 0.6174]], "relaxed_in": "r²SCAN", "starting_structure": "a calculated one from the Open Quantum Materials Database"}, "ground_state": {"method": "r²SCAN", "program": "dft", "energy_above_hull_meV_per_atom": 47, "magnetic_order": "none"}, "notes_on_the_results": {"notes": ["By Löwdin's projections, B's p orbital along the axis of Vzz holds 0.90 electrons, and the two across it 0.97 each on average. These counts move charge from anions to cations, so they compare only between sites with like neighbours, and to about 0.03 electron. In our tests an imbalance of under 0.2 electron followed the gradient poorly.", "At Zr, Co and Si, a coarser mesh of k-points may change the gradient by up to a quarter, or by 0.04 × 10²¹ V/m² where it is small.", "Where the asymmetry is near 1, Vzz's sign and axis say little."]}, "run_times": {"this_property": ["r²SCAN single point with electric field gradients, 2 runs (5 atoms): 20 s (3,087 k-points) and 39 s (6,912 k-points) on 4 vCPUs (AMD EPYC).", "r²SCAN single point (5 atoms, 1,600 k-points): 16 s on 4 vCPUs (AMD EPYC).", "Together these used 5.0 vCPU-minutes."]}}